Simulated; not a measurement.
{"subject": "A step of wet etching: the Si–N bond of Si(NH₂)₂F–NH₂, attacked in water by OH⁻, with 3 further water molecules", "context": "The cluster is a free molecule that stands for one site of silicon nitride, with no lattice to hold it. The etchant is met in TMAH, KOH and ammonia baths. Clusters and etchants are crossed systematically, so this needn't be a workable etch, and one step's rate isn't a film's etch rate.", "cluster_smiles": "N[Si:1](N)(F)[NH2:2]", "etchant_smiles": "[OH-:3]", "numbered_atoms": "1 is the centre, 2 leaves it, and 3 or an atom like it attacks. Protons on N, O, S and halogens are free to move, so the names are of the starting forms.", "total_charge": -1, "method": {"search": "A learned potential (OrbMol-v2), with a correction for the solvent that we fitted to DFT, searched at random for the complexes, intermediates and saddles, with protons passing directly or by way of the other molecules. It kept only paths on which the named etchant breaks the named bond, though a water may bind the centre too, and which leave the cluster's other bonds whole. So an attack by another of the molecules, on another bond or on a capping group may be faster. Most of that search ran on a quicker network that we taught to copy the potential, which then refined the lowest. All structures are closed shells, so no path by way of radicals, or of the solid's own electrons and holes, was searched.", "structures_and_vibrations": "B3LYP-D4 in PySCF, in a C-PCM continuum of water with SMD's radii (but at least 2 Å for metals), then converged the lowest candidates, followed each saddle downhill to both its ends by relaxations in short steps, and gave the vibrations, by differences of its forces. Its basis is def2-SVP on H to F, and def2-TZVP on heavier atoms without the main groups' f functions, with diffuse functions on N, chalcogens and halogens. Every structure, vibration and energy here is from DFT or beyond. ", "energies": "Final energies are single points by PySCF, in the def2-TZVPD basis with density fitting, in SMD's continuum of water at 25 °C, with SMD18's radii for Br and I and at least 2 Å for each metal. Elements past Kr have def2's scalar-relativistic core potentials, and there is no other relativity, no spin–orbit coupling and no counterpoise correction. The second continuum is C-PCM, with 1.2 times the van der Waals radii (1.32 Å for H, and at least 2.4 Å for metals) and no surface tensions. The values in a vacuum are on the same structures. There most ions with two or more negative charges don't bind their last electrons, which only the basis holds in. CCSD(T) is a composite estimate of its basis limit in a vacuum, with ωB97M-V's solvation energy added: Hartree–Fock in quadruple zeta, MP2's correlation extrapolated from triple and quadruple zeta (both by PySCF), and Psi4's DLPNO-CCSD(T) less its local MP2 in triple zeta, with its normal cut-offs, but for a tight one on pairs and looser ones on triples. The bases are jun-cc-pV(n+d)Z for H, B to F and Al to Cl, cc-pwCVnZ for the d block, and aug-cc-pwCVnZ less its highest diffuse shell for the heavier p block, with core potentials from Cu on. The d block's outer cores and the heavier p block's d shells are correlated, and other cores are frozen. On 14 small reactions of ours, the local approximation was 0.014 eV (0.6% of their mean size) from canonical CCSD(T) on average, and at most 0.04 eV (3%), and bound every complex a little too weakly. ωB97M-V was repeated in def2-QZVPPD, as a check of the basis. Psi4 repeated ωB97M-V as a second code, with PCMSolver's IEF-PCM on the same spheres, in the median of five tilings. It began from PySCF's orbitals in a small basis, and took from PySCF SMD's surface tensions and any core potentials' integrals.", "charges_and_bond_orders": "Charges, Wiberg's bond orders (both in intrinsic atomic orbitals) and frontier levels are ωB97M-V's in SMD. Atoms are numbered by their lines in that point's own structure, and angles are in degrees.", "free_energies": "A free energy adds to each method's energy the zero-point and thermal terms of a rigid rotor and harmonic oscillator, with Grimme's free-rotor entropy for soft modes, at 1 mol/L. Each state is the lowest arrangement that was found for it, with no symmetry number or entropy of conformers, so values are for one bond. Changes of conformer and of hydrogen bonds, the moves of protons away from an intermediate's centre or within the reactants' and products' complexes, and a metal's uptake of water are all taken to be fast.", "barriers_and_rates": "The barrier is the largest rise in free energy along the path, from the separate reactants, their complex, or any intermediate that is reached before that rise's top. B3LYP-D4, with estimated thermal terms, judges which minima off the path are so reached. But where such a minimum seemed deep enough to raise the barrier, and its way in lay within about 30 kJ/mol of that top, ωB97M-V at 25 °C settles it for all methods. Every method's barrier is along the path that is lowest by ωB97M-V, which needn't be its own lowest. Rates are Eyring's, with no tunnelling or recrossing. The continuum is that of pure water at 25 °C at every temperature, which is a rough stand-in for a hot or concentrated bath, and its own entropy is counted in the energy. Bringing molecules together costs a gas's entropy here, so a barrier from the separate reactants probably grows too fast with temperature, by roughly 15 kJ/mol in 100 K, and these rates give no reliable activation energy."}, "known_errors": "These calculations missed their check against measurements, in every method. On 31 measured rates of molecules in water, ωB97M-V's barriers are 13 kJ/mol (17%) off on average, which is over a hundredfold in rate. It orders 49 of 53 clearly different pairs of molecules' rates rightly, but its differences are about as far off as the measured ones are large. Against 19 etch rates of Si, Ge and their compounds, each taken as one site's barrier, it's 27 kJ/mol (30%) off, and orders only 16 of 21 clear pairs rightly, so it doesn't predict selectivities. Its 22 activation energies are 30 kJ/mol (51%) too low on average. No molecule tested an oxidation, fluoride's attack on Si, or any bond of Si or Ge but Si–O, and nothing tested HfO₂, ZrO₂, a low-k film or any III–V compound but AlN. For Si–N bonds, ωB97M-V's barriers are 38 kJ/mol (40%) too low on average against six etch rates of silicon nitride, and they wrongly make it faster than silica in dilute HF. Water's own path also runs in such a bath, so a barrier above water's doesn't mean that this etchant slows the step. In our own tests, three new searches in place of the one, with an earlier and less thorough way of following them up, moved 102 barriers by 4 kJ/mol (6%) on average, 13 of them by over 10, and by at most 26. Converging and vibrating the structures again in a triple-zeta basis on every atom moved 21 smaller cases' barriers by 1.2 kJ/mol (1.4%) on average, and by at most 4. The forces leave out the grid's response. Adding it, on a finer grid, moved 34 structures' free energies by 0.3 kJ/mol on average (0.4% of a typical barrier), and by at most 3.", "separate_reactants": {"about": "The zero of every level is the cluster alone at 1 mol/L, and the etchant together with its waters at 1 mol/L, each in the continuum.", "cluster": {"centre": "Si2", "centre's_charge": 1.85, "centre's_neighbours": [{"atoms": "Si2–N4", "group": "NH₂, which leaves", "length_ang": 1.7, "bond_order": 0.83, "charge": -1.06, "hydrogen_bonds_accepted": 0}, {"atoms": "Si2–N1", "group": "NH₂", "length_ang": 1.697, "bond_order": 0.84, "charge": -1.06, "hydrogen_bonds_accepted": 0, "angle_from_the_leaving_atom": 112}, {"atoms": "Si2–N3", "group": "NH₂", "length_ang": 1.704, "bond_order": 0.82, "charge": -1.07, "hydrogen_bonds_accepted": 0, "angle_from_the_leaving_atom": 115}, {"atoms": "Si2–F5", "group": "F", "length_ang": 1.645, "bond_order": 0.57, "charge": -0.61, "hydrogen_bonds_accepted": 0, "angle_from_the_leaving_atom": 101}], "highest_filled_eV": -9.662, "lowest_empty_eV": 0.86}, "etchant_with_its_waters": {"molecules": "OH⁻ + 3 H₂O", "highest_filled_eV": -9.85}}, "mechanism": "associative: the centre takes a new group, and the bond breaks afterwards", "lowest_path_found": [{"point": "the reactants' complex", "molecules": "SiH₆N₃F + OH⁻ + 3 H₂O", "free_energy_at_25_C_kJ_per_mol": {"ωB97M-V": 31.5, "PBE0-D3(BJ)": 25.9, "r²SCAN-D4": 25.9, "LC-ωPBE-D3(BJ)": 34.4, "CCSD(T)": 32.7, "ωB97M-V in C-PCM": 34.2}, "energy_without_thermal_terms_by_ωB97M-V_kJ_per_mol": -34.4, "centre": "Si2", "centre's_charge": 1.86, "centre's_neighbours": [{"atoms": "Si2–N5", "group": "NH₂, which leaves", "length_ang": 1.688, "bond_order": 0.87, "charge": -1.07, "hydrogen_bonds_accepted": 0}, {"atoms": "Si2–N1", "group": "NH₂", "length_ang": 1.712, "bond_order": 0.8, "charge": -1.03, "hydrogen_bonds_accepted": 1, "angle_from_the_leaving_atom": 113}, {"atoms": "Si2–N3", "group": "NH₂", "length_ang": 1.717, "bond_order": 0.79, "charge": -1.04, "hydrogen_bonds_accepted": 1, "angle_from_the_leaving_atom": 116}, {"atoms": "Si2–F4", "group": "F", "length_ang": 1.641, "bond_order": 0.59, "charge": -0.6, "hydrogen_bonds_accepted": 0, "angle_from_the_leaving_atom": 102}], "imaginary_modes_counted_as_real_per_cm": ["6i"]}, {"point": "saddle 1", "what": "Between the two ends of its descents, Si2–O6 forms and H21 moves from O6 to O9.", "unstable_mode_per_cm": "80i", "that_mode_mostly_changes": ["Si2–O6"], "free_energy_at_25_C_kJ_per_mol": {"ωB97M-V": 63.8, "PBE0-D3(BJ)": 64.2, "r²SCAN-D4": 57.7, "LC-ωPBE-D3(BJ)": 70.9, "CCSD(T)": 67.0, "ωB97M-V in C-PCM": 69.7}, "energy_without_thermal_terms_by_ωB97M-V_kJ_per_mol": -13.4, "centre": "Si2", "centre's_charge": 1.84, "centre's_neighbours": [{"atoms": "Si2–N5", "group": "NH₂, which leaves", "length_ang": 1.714, "bond_order": 0.81, "charge": -1.06, "hydrogen_bonds_accepted": 0}, {"atoms": "Si2–N1", "group": "NH₂", "length_ang": 1.732, "bond_order": 0.76, "charge": -1.02, "hydrogen_bonds_accepted": 1, "angle_from_the_leaving_atom": 120}, {"atoms": "Si2–N3", "group": "NH₂", "length_ang": 1.728, "bond_order": 0.77, "charge": -1.02, "hydrogen_bonds_accepted": 1, "angle_from_the_leaving_atom": 116}, {"atoms": "Si2–F4", "group": "F", "length_ang": 1.649, "bond_order": 0.57, "charge": -0.62, "hydrogen_bonds_accepted": 0, "angle_from_the_leaving_atom": 101}, {"atoms": "Si2–O6", "group": "OH₂", "length_ang": 2.635, "bond_order": 0.11, "charge": -0.83, "hydrogen_bonds_accepted": 0, "angle_from_the_leaving_atom": 80}], "other_changing_bonds": [{"atoms": "O6–H21", "length_ang": 1.04, "bond_order": 0.64}, {"atoms": "O9–H21", "length_ang": 1.519, "bond_order": 0.23}]}, {"point": "intermediate 1", "what": "an adduct", "molecules": "SiH₇N₃OF⁻ + 3 H₂O", "free_energy_at_25_C_kJ_per_mol": {"ωB97M-V": 3.3, "PBE0-D3(BJ)": 4.7, "r²SCAN-D4": -0.9, "LC-ωPBE-D3(BJ)": 8.6, "CCSD(T)": 2.1, "ωB97M-V in C-PCM": 0.8}, "energy_without_thermal_terms_by_ωB97M-V_kJ_per_mol": -85.9, "centre": "Si2", "centre's_charge": 1.79, "centre's_neighbours": [{"atoms": "Si2–N5", "group": "NH₂, which leaves", "length_ang": 1.781, "bond_order": 0.69, "charge": -1.0, "hydrogen_bonds_accepted": 1}, {"atoms": "Si2–N1", "group": "NH₂", "length_ang": 1.772, "bond_order": 0.7, "charge": -1.0, "hydrogen_bonds_accepted": 1, "angle_from_the_leaving_atom": 118}, {"atoms": "Si2–N3", "group": "NH₂", "length_ang": 1.744, "bond_order": 0.78, "charge": -1.05, "hydrogen_bonds_accepted": 0, "angle_from_the_leaving_atom": 119}, {"atoms": "Si2–F4", "group": "F", "length_ang": 1.772, "bond_order": 0.43, "charge": -0.69, "hydrogen_bonds_accepted": 0, "angle_from_the_leaving_atom": 88}, {"atoms": "Si2–O6", "group": "OH", "length_ang": 1.793, "bond_order": 0.52, "charge": -0.93, "hydrogen_bonds_accepted": 1, "angle_from_the_leaving_atom": 92}]}, {"point": "saddle 2", "what": "Between the two ends of its descents, H12 moves from O9 to N3.", "unstable_mode_per_cm": "1046i", "that_mode_mostly_changes": ["N3–H12", "O9–H12"], "free_energy_at_25_C_kJ_per_mol": {"ωB97M-V": 11.4, "PBE0-D3(BJ)": 6.2, "r²SCAN-D4": -0.9, "LC-ωPBE-D3(BJ)": 9.7, "CCSD(T)": 13.1, "ωB97M-V in C-PCM": 18.2}, "energy_without_thermal_terms_by_ωB97M-V_kJ_per_mol": -65.0, "centre": "Si2", "centre's_charge": 1.79, "centre's_neighbours": [{"atoms": "Si2–N5", "group": "NH₂, which leaves", "length_ang": 1.753, "bond_order": 0.74, "charge": -1.01, "hydrogen_bonds_accepted": 1}, {"atoms": "Si2–N1", "group": "NH₂", "length_ang": 1.761, "bond_order": 0.71, "charge": -1.01, "hydrogen_bonds_accepted": 1, "angle_from_the_leaving_atom": 123}, {"atoms": "Si2–N3", "group": "NH₂", "length_ang": 1.886, "bond_order": 0.53, "charge": -0.9, "hydrogen_bonds_accepted": 1, "angle_from_the_leaving_atom": 91}, {"atoms": "Si2–F4", "group": "F", "length_ang": 1.763, "bond_order": 0.45, "charge": -0.68, "hydrogen_bonds_accepted": 0, "angle_from_the_leaving_atom": 89}, {"atoms": "Si2–O6", "group": "OH", "length_ang": 1.701, "bond_order": 0.68, "charge": -0.93, "hydrogen_bonds_accepted": 0, "angle_from_the_leaving_atom": 121}], "other_changing_bonds": [{"atoms": "N3–H12", "length_ang": 1.299, "bond_order": 0.44}, {"atoms": "O9–H12", "length_ang": 1.223, "bond_order": 0.43}]}, {"point": "intermediate 2", "what": "an adduct", "molecules": "SiH₈N₃OF + OH⁻ + 2 H₂O", "free_energy_at_25_C_kJ_per_mol": {"ωB97M-V": -3.0, "PBE0-D3(BJ)": -2.6, "r²SCAN-D4": -10.9, "LC-ωPBE-D3(BJ)": -0.1, "CCSD(T)": -2.4, "ωB97M-V in C-PCM": 0.0}, "energy_without_thermal_terms_by_ωB97M-V_kJ_per_mol": -87.4, "centre": "Si2", "centre's_charge": 1.8, "centre's_neighbours": [{"atoms": "Si2–N5", "group": "NH₂, which leaves", "length_ang": 1.728, "bond_order": 0.8, "charge": -1.05, "hydrogen_bonds_accepted": 0}, {"atoms": "Si2–N1", "group": "NH₂", "length_ang": 1.754, "bond_order": 0.73, "charge": -1.02, "hydrogen_bonds_accepted": 1, "angle_from_the_leaving_atom": 124}, {"atoms": "Si2–N3", "group": "NH₃", "length_ang": 2.046, "bond_order": 0.38, "charge": -0.78, "hydrogen_bonds_accepted": 0, "angle_from_the_leaving_atom": 87}, {"atoms": "Si2–F4", "group": "F", "length_ang": 1.721, "bond_order": 0.48, "charge": -0.67, "hydrogen_bonds_accepted": 0, "angle_from_the_leaving_atom": 91}, {"atoms": "Si2–O6", "group": "OH", "length_ang": 1.663, "bond_order": 0.73, "charge": -0.98, "hydrogen_bonds_accepted": 0, "angle_from_the_leaving_atom": 119}]}, {"point": "saddle 3", "what": "Between the two ends of its descents, H16 moves from O6 to O7.", "unstable_mode_per_cm": "542i", "that_mode_mostly_changes": ["O7–H16", "O6–H16"], "free_energy_at_25_C_kJ_per_mol": {"ωB97M-V": -5.5, "PBE0-D3(BJ)": -6.5, "r²SCAN-D4": -16.6, "LC-ωPBE-D3(BJ)": -5.0, "CCSD(T)": -3.8, "ωB97M-V in C-PCM": 1.0}, "energy_without_thermal_terms_by_ωB97M-V_kJ_per_mol": -76.8, "note": "By ωB97M-V, with the thermal terms, it lies under a neighbouring minimum, and so is no barrier from that side.", "centre": "Si2", "centre's_charge": 1.8, "centre's_neighbours": [{"atoms": "Si2–N5", "group": "NH₂, which leaves", "length_ang": 1.731, "bond_order": 0.79, "charge": -1.05, "hydrogen_bonds_accepted": 0}, {"atoms": "Si2–N1", "group": "NH₂", "length_ang": 1.758, "bond_order": 0.73, "charge": -1.02, "hydrogen_bonds_accepted": 1, "angle_from_the_leaving_atom": 123}, {"atoms": "Si2–N3", "group": "NH₃", "length_ang": 2.083, "bond_order": 0.35, "charge": -0.78, "hydrogen_bonds_accepted": 0, "angle_from_the_leaving_atom": 87}, {"atoms": "Si2–F4", "group": "F", "length_ang": 1.721, "bond_order": 0.48, "charge": -0.67, "hydrogen_bonds_accepted": 0, "angle_from_the_leaving_atom": 92}, {"atoms": "Si2–O6", "group": "OH", "length_ang": 1.647, "bond_order": 0.76, "charge": -0.99, "hydrogen_bonds_accepted": 1, "angle_from_the_leaving_atom": 120}], "other_changing_bonds": [{"atoms": "O6–H16", "length_ang": 1.143, "bond_order": 0.49}, {"atoms": "O7–H16", "length_ang": 1.294, "bond_order": 0.37}]}, {"point": "intermediate 3", "what": "an adduct", "molecules": "SiH₇N₃OF⁻ + 3 H₂O", "free_energy_at_25_C_kJ_per_mol": {"ωB97M-V": -4.7, "PBE0-D3(BJ)": -4.2, "r²SCAN-D4": -12.2, "LC-ωPBE-D3(BJ)": -1.6, "CCSD(T)": -4.4, "ωB97M-V in C-PCM": -0.7}, "energy_without_thermal_terms_by_ωB97M-V_kJ_per_mol": -85.3, "note": "It's the same molecule as intermediate 4, but for its conformer and any protons away from the centre, with a like group named as the one that leaves. So no saddle need be crossed between them.", "centre": "Si2", "centre's_charge": 1.78, "centre's_neighbours": [{"atoms": "Si2–N5", "group": "NH₂, which leaves", "length_ang": 1.77, "bond_order": 0.7, "charge": -1.01, "hydrogen_bonds_accepted": 1}, {"atoms": "Si2–N1", "group": "NH₂", "length_ang": 1.744, "bond_order": 0.77, "charge": -1.06, "hydrogen_bonds_accepted": 0, "angle_from_the_leaving_atom": 120}, {"atoms": "Si2–N3", "group": "NH₃", "length_ang": 2.13, "bond_order": 0.32, "charge": -0.78, "hydrogen_bonds_accepted": 0, "angle_from_the_leaving_atom": 86}, {"atoms": "Si2–F4", "group": "F", "length_ang": 1.733, "bond_order": 0.47, "charge": -0.67, "hydrogen_bonds_accepted": 0, "angle_from_the_leaving_atom": 90}, {"atoms": "Si2–O7", "group": "O", "length_ang": 1.619, "bond_order": 0.87, "charge": -1.08, "hydrogen_bonds_accepted": 2, "angle_from_the_leaving_atom": 118}]}, {"point": "intermediate 4", "what": "an adduct", "molecules": "SiH₇N₃OF⁻ + 3 H₂O", "free_energy_at_25_C_kJ_per_mol": {"ωB97M-V": -5.4, "PBE0-D3(BJ)": -4.4, "r²SCAN-D4": -12.6, "LC-ωPBE-D3(BJ)": -2.5, "CCSD(T)": -4.6, "ωB97M-V in C-PCM": 1.8}, "energy_without_thermal_terms_by_ωB97M-V_kJ_per_mol": -87.6, "note": "It's the same molecule as intermediate 3, but for its conformer and any protons away from the centre, with a like group named as the one that leaves. So no saddle need be crossed between them.", "centre": "Si2", "centre's_charge": 1.78, "centre's_neighbours": [{"atoms": "Si2–N5", "group": "NH₃, which leaves", "length_ang": 2.145, "bond_order": 0.31, "charge": -0.78, "hydrogen_bonds_accepted": 0}, {"atoms": "Si2–N1", "group": "NH₂", "length_ang": 1.743, "bond_order": 0.77, "charge": -1.06, "hydrogen_bonds_accepted": 0, "angle_from_the_leaving_atom": 86}, {"atoms": "Si2–N3", "group": "NH₂", "length_ang": 1.77, "bond_order": 0.7, "charge": -1.01, "hydrogen_bonds_accepted": 1, "angle_from_the_leaving_atom": 85}, {"atoms": "Si2–F4", "group": "F", "length_ang": 1.731, "bond_order": 0.47, "charge": -0.67, "hydrogen_bonds_accepted": 0, "angle_from_the_leaving_atom": 173}, {"atoms": "Si2–O6", "group": "O", "length_ang": 1.618, "bond_order": 0.88, "charge": -1.1, "hydrogen_bonds_accepted": 2, "angle_from_the_leaving_atom": 88}]}, {"point": "saddle 4", "what": "Between the two ends of its descents, Si2–N5 breaks.", "unstable_mode_per_cm": "165i", "that_mode_mostly_changes": ["Si2–N5"], "free_energy_at_25_C_kJ_per_mol": {"ωB97M-V": -7.4, "PBE0-D3(BJ)": -4.2, "r²SCAN-D4": -12.6, "LC-ωPBE-D3(BJ)": -1.3, "CCSD(T)": -6.2, "ωB97M-V in C-PCM": -1.9}, "energy_without_thermal_terms_by_ωB97M-V_kJ_per_mol": -85.2, "note": "By ωB97M-V, with the thermal terms, it lies under a neighbouring minimum, and so is no barrier from that side.", "centre": "Si2", "centre's_charge": 1.8, "centre's_neighbours": [{"atoms": "Si2–N5", "group": "NH₃, which leaves", "length_ang": 2.418, "bond_order": 0.2, "charge": -0.81, "hydrogen_bonds_accepted": 0}, {"atoms": "Si2–N1", "group": "NH₂", "length_ang": 1.736, "bond_order": 0.77, "charge": -1.06, "hydrogen_bonds_accepted": 0, "angle_from_the_leaving_atom": 82}, {"atoms": "Si2–N3", "group": "NH₂", "length_ang": 1.76, "bond_order": 0.71, "charge": -1.01, "hydrogen_bonds_accepted": 1, "angle_from_the_leaving_atom": 82}, {"atoms": "Si2–F4", "group": "F", "length_ang": 1.699, "bond_order": 0.51, "charge": -0.65, "hydrogen_bonds_accepted": 0, "angle_from_the_leaving_atom": 173}, {"atoms": "Si2–O6", "group": "O", "length_ang": 1.605, "bond_order": 0.91, "charge": -1.09, "hydrogen_bonds_accepted": 2, "angle_from_the_leaving_atom": 85}]}, {"point": "the products' complex", "molecules": "SiH₄N₂OF⁻ + NH₃ + 3 H₂O", "free_energy_at_25_C_kJ_per_mol": {"ωB97M-V": -40.5, "PBE0-D3(BJ)": -39.6, "r²SCAN-D4": -47.1, "LC-ωPBE-D3(BJ)": -33.8, "CCSD(T)": -42.6, "ωB97M-V in C-PCM": -37.0}, "energy_without_thermal_terms_by_ωB97M-V_kJ_per_mol": -113.7, "centre": "Si2", "centre's_charge": 1.84, "centre's_neighbours": [{"atoms": "Si2–N5", "group": "NH₃, which leaves", "length_ang": 3.792, "bond_order": 0, "charge": -0.84, "hydrogen_bonds_accepted": 1}, {"atoms": "Si2–N1", "group": "NH₂", "length_ang": 1.739, "bond_order": 0.73, "charge": -1.04, "hydrogen_bonds_accepted": 1}, {"atoms": "Si2–N3", "group": "NH₂", "length_ang": 1.718, "bond_order": 0.8, "charge": -1.07, "hydrogen_bonds_accepted": 0}, {"atoms": "Si2–F4", "group": "F", "length_ang": 1.653, "bond_order": 0.56, "charge": -0.62, "hydrogen_bonds_accepted": 0}, {"atoms": "Si2–O7", "group": "O", "length_ang": 1.582, "bond_order": 0.98, "charge": -1.09, "hydrogen_bonds_accepted": 2}]}], "barrier": {"at_25_C_kJ_per_mol": {"ωB97M-V": 63.8, "PBE0-D3(BJ)": 64.2, "r²SCAN-D4": 57.7, "LC-ωPBE-D3(BJ)": 70.9, "CCSD(T)": 67.0, "ωB97M-V in C-PCM": 69.7}, "range_over_the_methods_kJ_per_mol": 13.2, "that_range_as_percent_of_ωB97M-V's_barrier": 21, "by_ωB97M-V_it_runs": "from the separate reactants to saddle 1", "its_parts_by_ωB97M-V_kJ_per_mol": {"energy_in_a_vacuum": -25.1, "the_continuum": 11.7, "zero_point_energy": 17.8, "thermal_enthalpy": -6.7, "minus_T_times_entropy": 66.1}, "the_same_rise_by_the_structures'_B3LYP-D4_kJ_per_mol": 64.8, "the_same_rise_in_repeats_kJ_per_mol": {"ωB97M-V/def2-QZVPPD": 65.8, "ωB97M-V by Psi4": 63.8}}, "rates": [{"celsius": 25, "barrier_by_ωB97M-V_kJ_per_mol": 63.8, "log10_of_the_rate_per_second_with_1_mol_per_L_of_etchant": {"ωB97M-V": 1.6, "PBE0-D3(BJ)": 1.6, "r²SCAN-D4": 2.7, "LC-ωPBE-D3(BJ)": 0.4, "CCSD(T)": 1.1, "ωB97M-V in C-PCM": 0.6}, "log10_of_the_dilute_rate_constant_from_the_separate_reactants_by_ωB97M-V_L_per_mol_s": 1.6}, {"celsius": 80, "barrier_by_ωB97M-V_kJ_per_mol": 75.6, "log10_of_the_rate_per_second_with_1_mol_per_L_of_etchant": {"ωB97M-V": 1.7, "PBE0-D3(BJ)": 1.6, "r²SCAN-D4": 2.6, "LC-ωPBE-D3(BJ)": 0.6, "CCSD(T)": 1.2, "ωB97M-V in C-PCM": 0.8}}], "net_reaction": {"about": "That bond's reaction with the neutral reagent, between separate molecules in the continuum with no explicit water, each at 1 mol/L but for water, which is pure. Against eight measured equilibria, ωB97M-V's net reactions are 28 kJ/mol (109%) too favourable for the four in which HF replaces a borate's OH, and 6 (47%) off on average for the rest.", "smiles": "N[Si](N)(N)F + O >> N + N[Si](N)(O)F", "free_energy_at_25_C_kJ_per_mol": {"ωB97M-V": -47.5, "PBE0-D3(BJ)": -45.3, "r²SCAN-D4": -50.7, "LC-ωPBE-D3(BJ)": -44.5, "CCSD(T)": -47.9, "ωB97M-V in C-PCM": -52.4}, "energy_without_thermal_terms_by_ωB97M-V_kJ_per_mol": -41.4}, "other_saddles_or_held_points": {"about": "These are the structures' own B3LYP-D4 energies, with no thermal terms, above the reactants' complex. None is on the paths above.", "list": [{"between": ["intermediate 4", "an adduct"], "is_a_saddle": true, "energy_kJ_per_mol": -29.1, "changing_bonds_ang": ["O–H 1.14", "O–H 1.31"]}, {"between": ["the products' complex", "an adduct"], "is_a_saddle": true, "energy_kJ_per_mol": -24.9, "changing_bonds_ang": ["Si–N 2.73", "O–H 1.47", "O–H 1.05"]}, {"between": ["intermediate 1", "an adduct"], "is_a_saddle": true, "energy_kJ_per_mol": -19.1, "changing_bonds_ang": ["N–H 1.30", "O–H 1.22"]}, {"between": ["intermediate 1", "an adduct"], "is_a_saddle": true, "energy_kJ_per_mol": 37.5, "changing_bonds_ang": ["O–H 1.17", "O–H 1.51", "O–H 1.26", "O–H 1.04"]}, {"between": ["the reactants' complex", "an adduct"], "is_a_saddle": true, "energy_kJ_per_mol": 43.3, "changing_bonds_ang": ["Si–O 2.43"]}]}, "starts_in_the_search": 8445, "series": ["Si–NH₂, with NH₂ or F on the centre, in which what changes is the number of F groups on the centre", "Si(NH₂)₂F–NH₂ with each etchant"], "structures_ang": {"the separate cluster": ["N -1.068 -1.245 0.140", "Si -0.174 0.197 0.109", "N 1.310 -0.103 0.890", "N -0.053 0.845 -1.459", "F -0.991 1.392 0.891", "H -2.045 -1.271 -0.142", "H -0.846 -1.994 0.792", "H 2.080 0.554 0.775", "H 1.338 -0.533 1.813", "H 0.386 0.311 -2.205", "H 0.062 1.846 -1.604"], "the reactants' complex": ["N -0.756 -0.916 -1.840", "Si -0.721 -1.772 -0.359", "N 0.934 -2.105 -0.042", "F -1.546 -3.185 -0.487", "N -1.558 -0.973 0.869", "O 2.643 0.234 0.424", "O -0.978 1.758 2.107", "O -0.184 1.969 -1.682", "O 1.048 2.334 0.627", "H -1.664 -0.781 -2.286", "H -0.064 -1.159 -2.551", "H 1.147 -2.579 0.836", "H 1.483 -2.532 -0.790", "H -1.309 -0.043 1.218", "H -2.094 -1.501 1.555", "H 2.022 -0.509 0.258", "H -0.173 2.043 1.537", "H -1.706 2.325 1.814", "H 0.299 2.147 -0.816", "H -0.351 1.001 -1.681", "H 2.058 1.050 0.512", "H 1.469 3.192 0.778"], "saddle 1": ["N 0.177 0.640 -1.478", "Si 0.667 1.366 0.016", "N -0.295 0.904 1.375", "F 0.124 2.906 -0.208", "N 2.328 1.652 0.327", "O 1.488 -1.110 0.392", "O -1.892 -1.347 -1.183", "O -3.015 0.465 0.625", "O -0.523 -2.674 0.598", "H 0.828 -0.029 -1.888", "H -0.105 1.307 -2.198", "H -2.107 0.708 0.938", "H -0.290 1.590 2.131", "H -1.238 -0.627 -1.355", "H 2.806 2.341 -0.253", "H 2.932 0.853 0.501", "H -2.806 -0.229 -0.044", "H 2.018 -1.412 -0.360", "H -1.398 -1.931 -0.510", "H -0.296 -3.580 0.344", "H 0.697 -1.782 0.454", "H -0.100 -0.011 1.777"], "intermediate 1": ["N 0.420 -1.185 -1.097", "Si -0.410 -1.086 0.465", "N -1.483 -2.327 1.058", "F 0.958 -1.935 1.202", "N -0.024 0.295 1.521", "O -1.738 -0.192 -0.344", "O -0.984 2.020 -1.748", "O 2.055 1.953 0.850", "O 1.742 1.154 -1.800", "H 1.097 -1.942 -1.171", "H -0.199 -1.223 -1.906", "H -2.398 -2.462 0.637", "H -1.109 -3.198 1.424", "H 0.342 0.022 2.433", "H -0.790 0.950 1.671", "H -2.452 0.053 0.261", "H -1.290 1.231 -1.228", "H -0.023 1.851 -1.856", "H 1.729 2.849 1.022", "H 1.276 1.346 1.077", "H 1.968 1.543 -0.925", "H 1.312 0.282 -1.547"], "saddle 2": ["N -0.893 1.049 -0.276", "Si -0.135 -0.435 -0.847", "N 1.352 -0.115 0.268", "F -1.531 -0.702 -1.890", "N -0.412 -1.999 -0.106", "O 0.854 -0.294 -2.225", "O 0.067 3.080 -1.941", "O -1.433 -1.326 2.497", "O 0.823 0.166 2.718", "H -0.271 2.347 -1.348", "H -0.651 1.362 0.662", "H 1.079 0.038 1.529", "H 2.056 -0.853 0.189", "H 0.676 1.112 2.857", "H 0.380 -2.493 0.303", "H -1.001 -2.657 -0.611", "H -0.655 -0.735 2.691", "H 0.635 2.623 -2.580", "H 0.352 -0.404 -3.045", "H -1.227 -1.619 1.575", "H -1.902 1.115 -0.399", "H 1.836 0.740 -0.019"], "intermediate 2": ["N -1.484 0.012 -1.140", "Si -0.826 1.263 -0.100", "N -0.538 -0.192 1.310", "F -1.170 2.476 -1.271", "N -1.734 2.113 1.099", "O 0.818 1.499 -0.192", "O 2.374 -0.584 -0.400", "O 0.805 -1.078 -2.512", "O 1.272 -2.614 0.712", "H -1.880 -0.828 -0.723", "H -2.104 0.337 -1.880", "H -0.024 0.186 2.110", "H -1.420 -0.558 1.681", "H -2.061 3.058 0.921", "H -1.725 1.897 2.091", "H 1.441 0.700 -0.222", "H 0.004 -1.008 0.988", "H 3.331 -0.465 -0.466", "H -0.019 -0.710 -2.104", "H 1.485 -0.919 -1.796", "H 1.807 -1.843 0.300", "H 1.648 -2.743 1.594"], "saddle 3": ["N -1.733 -1.058 -0.437", "Si -0.874 0.428 -0.055", "N 0.048 -0.670 1.456", "F -1.736 1.307 -1.257", "N -1.391 1.513 1.191", "O 0.598 0.627 -0.766", "O 2.279 -1.137 -0.736", "O 1.704 3.020 -0.396", "O 0.282 -2.749 -1.593", "H -2.554 -0.942 -1.030", "H -1.974 -1.688 0.327", "H 0.772 -0.115 1.919", "H -0.590 -0.997 2.189", "H -1.821 2.398 0.936", "H -0.961 1.561 2.109", "H 1.400 -0.188 -0.741", "H 0.520 -1.496 1.079", "H 2.913 -0.934 -1.438", "H 1.277 2.124 -0.527", "H 1.232 3.405 0.357", "H 1.081 -2.216 -1.320", "H -0.471 -2.194 -1.268"], "intermediate 3": ["N 1.925 -1.264 -1.109", "Si 0.787 -0.077 -0.529", "N -0.691 -1.582 -0.823", "F 2.009 1.151 -0.494", "N -0.155 0.877 -1.684", "O -1.752 2.654 -0.189", "O 0.354 -0.008 1.029", "O -0.199 -2.110 2.410", "O -0.359 2.138 2.196", "H 2.914 -1.075 -0.970", "H 0.421 2.704 2.289", "H -0.543 -2.352 -0.166", "H -1.618 -1.205 -0.614", "H -0.022 1.281 1.722", "H 0.399 1.540 -2.226", "H -0.776 0.387 -2.325", "H -1.164 -2.137 2.472", "H -1.325 2.586 0.694", "H -1.218 2.017 -0.742", "H 0.006 -1.277 1.851", "H 1.741 -2.260 -1.026", "H -0.734 -1.988 -1.762"], "intermediate 4": ["N 2.416 -0.019 -0.499", "Si 0.984 0.161 0.478", "N 0.546 -1.119 1.620", "F 1.859 1.009 1.707", "N 0.032 -1.088 -0.984", "O -0.118 1.302 0.156", "O -2.169 -0.851 2.301", "O -2.640 0.875 0.138", "O -0.150 2.136 -2.312", "H 2.359 -0.226 -1.492", "H 3.199 0.602 -0.310", "H -0.104 1.810 -1.349", "H 0.525 -2.074 1.265", "H -0.016 -0.596 -1.879", "H 0.471 -1.996 -1.161", "H -1.620 1.025 0.120", "H -1.194 -0.947 2.108", "H -0.935 -1.270 -0.706", "H -2.475 -0.271 1.568", "H -2.840 0.387 -0.674", "H 0.773 2.265 -2.573", "H 1.098 -1.114 2.477"], "saddle 4": ["N 2.414 0.017 -0.446", "Si 1.029 0.249 0.574", "N 0.554 -1.078 1.628", "F 1.884 1.072 1.790", "N -0.031 -1.158 -1.083", "O -0.098 1.325 0.190", "O -2.157 -0.836 2.336", "O -2.621 0.845 0.134", "O -0.103 2.136 -2.298", "H 2.298 -0.191 -1.433", "H 3.197 0.654 -0.309", "H -0.066 1.817 -1.336", "H 0.522 -2.004 1.206", "H -0.084 -0.635 -1.959", "H 0.382 -2.068 -1.298", "H -1.609 1.011 0.132", "H -1.183 -0.924 2.138", "H -0.995 -1.326 -0.788", "H -2.472 -0.273 1.594", "H -2.796 0.332 -0.668", "H 0.822 2.173 -2.580", "H 1.115 -1.140 2.479"], "the products' complex": ["N -0.404 1.793 1.116", "Si -0.436 0.076 1.385", "N -1.272 -0.309 2.835", "F 1.173 -0.209 1.633", "N 1.755 -0.427 -1.668", "O -1.599 0.605 -2.055", "O -0.954 -0.763 0.148", "O -0.233 -3.262 -0.262", "O 0.824 2.192 -1.452", "H 0.427 2.122 -0.546", "H 0.124 2.342 1.797", "H -1.036 0.178 3.698", "H -1.499 -1.282 3.031", "H 1.256 1.301 -1.580", "H 2.633 -0.714 -1.231", "H 0.994 -0.826 -1.111", "H -0.497 -2.304 -0.099", "H -1.387 0.069 -1.236", "H -0.877 1.261 -2.069", "H 0.603 -3.205 -0.747", "H -1.317 2.235 0.999", "H 1.722 -0.872 -2.588"]}, "run_times": ["search by a learned potential (OrbMol-v2) plus a model of solvation, 3 runs (11 to 22 atoms): 122 to 1,700 s each on 16 vCPUs (AMD EPYC).", "convergence of saddles, with the descents to their ends, by B3LYP-D4 in C-PCM water, in PySCF, 9 runs (22 atoms): 199 to 504 s each on 8 vCPUs (AMD EPYC, Intel Xeon).", "relaxation of the lowest candidates by B3LYP-D4 in C-PCM water, in PySCF, 7 runs (22 atoms): 34 to 347 s each on 8 vCPUs (AMD EPYC, Intel Xeon).", "vibrations by B3LYP-D4 in C-PCM water, in PySCF, 10 runs (22 atoms): 274 to 500 s each on 16 vCPUs (AMD EPYC, Intel Xeon).", "def2-TZVPD single points in PySCF, in four functionals in SMD water, and in ωB97M-V also in C-PCM and a vacuum, 17 runs (3 to 22 atoms): 14 to 648 s each on 4 vCPUs (AMD EPYC, Intel Xeon).", "relaxation of the lowest candidates by B3LYP-D4 in C-PCM water, in PySCF, 5 runs (3 to 11 atoms): 17 to 108 s each on 4 vCPUs (AMD EPYC, Intel Xeon).", "vibrations by B3LYP-D4 in C-PCM water, in PySCF, 5 runs (3 to 11 atoms): 7 to 154 s each on 4 vCPUs (AMD EPYC).", "search by a learned potential (OrbMol-v2) plus a model of solvation, 3 runs (3 to 10 atoms): 10 to 41 s each on 4 vCPUs (AMD EPYC).", "ωB97M-V/def2-QZVPPD single point in SMD water, in PySCF, 10 runs (22 atoms): 189 to 316 s each on 8 vCPUs (AMD EPYC, Intel Xeon).", "ωB97M-V/def2-QZVPPD single point in SMD water, in PySCF, 2 runs (11 atoms): 61 to 87 s each on 4 vCPUs (AMD EPYC)."]}